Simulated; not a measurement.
{"formula": "KRaP", "space_group": "Pnma", "property": "electric field gradients and quadrupole couplings", "method": {"name": "r²SCAN+rVV10", "program": "dft", "known_error": "In our tests on 74 crystals, 83 quadrupole couplings of various elements lay typically 10% from the measured ones, and within 25% four times in five, though small ones can be far off."}, "notes": ["The gradients are for atoms at rest. Vzz is the tensor's principal value of largest size. A coupling is the size of eQVzz/h, for the isotope's tabulated quadrupole moment Q (Stone, IAEA, INDC(NDS)-0833, 2021).", "We haven't compared a gradient at Ra with measurement, so the known error doesn't cover it.", "The values leave out spin–orbit coupling.", "The remaining notes are on the crystal's structure and ground state.", "Nearly all the compounds of Ra from which the hull is built are copies of like elements' compounds, so a missing competing phase is likelier than usual."], "caution": "The crystal's structure or ground state is in some doubt; see the notes after the results.", "structure": {"cell": {"a": 10.987, "b": 5.501, "c": 7.802}, "sites": [["K", "4c", 0.1051, 0.25, 0.0153], ["Ra", "4c", 0.1398, 0.25, 0.5132], ["P", "4c", 0.3748, 0.25, 0.7739]], "relaxed_in": "r²SCAN+rVV10", "starting_structure": "a guess, made by putting other elements into another crystal's structure, with its cell estimated from like compounds, by learned potentials and a fit to DFT's volumes"}, "values": {"sites": {"K": {"Vzz_1e21_V_per_m2": -0.78, "asymmetry": 0.66, "Vzz_axis": "at 15° to its shortest bond (to P)", "isotope": "39K", "quadrupole_coupling_size_MHz": 1.13, "highest_NQR_line_MHz": 0.607}, "Ra": {"Vzz_1e21_V_per_m2": 7.2, "asymmetry": 0.36}, "P": {"Vzz_1e21_V_per_m2": 1.33, "asymmetry": 0.77}}}, "ground_state": {"method": "r²SCAN+rVV10", "program": "dft", "energy_above_hull_meV_per_atom": 0, "magnetic_order": "none"}, "notes_on_the_results": {"notes": ["The remaining notes are on the crystal's structure and ground state.", "At its size, the gap in r²SCAN+rVV10 is typically 20 to 40% too narrow, by our tests, and can be under half the real one."]}, "run_times": {"this_property": ["r²SCAN+rVV10 single point with electric field gradients (12 atoms, 90 k-points): 37 s on 4 vCPUs (Intel Xeon)."]}}